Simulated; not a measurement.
{"formula": "Cr3C2", "space_group": "Pnma", "property": "magnetocrystalline anisotropy and orbital moments", "method": {"name": "r²SCAN with spin–orbit coupling, in the projected form, by second variation, summed by tetrahedra, without the spins' canting", "program": "dft", "known_error": "On 20 ferromagnetic metals in our tests, given their measured structures and orders, it had the measured easy direction for 16 and the anisotropy constant within a factor of two for 10, but another order can reverse its sign. r²SCAN has no unique form for spins that can tilt. On 60 random magnets with small cells, in the DFT code but with smearing, older PAW data and coarser k-meshes, the spin–orbit part in its multicollinear form, which we trust less, differed from the projected form's by a median of 21%, and had the other sign for 6."}, "notes": ["The anisotropy is for 0 K, and includes the dipolar energy. We haven't tested the orbital moments against measurements.", "The remaining notes are on the crystal's structure and ground state.", "A crystal with this formula and space group has been made, but this one began from another, predicted structure, and needn't have the same arrangement of atoms.", "r²SCAN puts the magnetic metals Cr, Fe and Co too low in energy beside many of their compounds, so one that has been made can seem unstable, most of all where that element is among its competing phases.", "r²SCAN can give a metal moments that are too large, or that the real one lacks, and can choose the wrong order."], "caution": "The crystal's structure or ground state is in some doubt; see the notes after the results.", "values": {"anisotropy_constant_MJ_per_m3": 0.21, "anisotropy_energy_meV_per_magnetic_atom": 0.02, "easy_axis": "c", "hard_axis": "b", "direction_is_clear_of_the_k_point_error": true, "orbital_moments_μB": {"spins along c": {"Cr2": -0.007}, "spins along a": {"Cr2": -0.005}}}, "structure": {"cell": {"a": 8.005, "b": 2.786, "c": 7.992}, "sites": [["Cr", "4c", 0.0608, 0.25, 0.135], ["Cr", "4c", 0.2081, 0.25, 0.8174], ["Cr", "4c", 0.3846, 0.25, 0.0697], ["C", "4c", 0.3104, 0.25, 0.4984], ["C", "4c", 0.4673, 0.25, 0.8257]], "relaxed_in": "r²SCAN", "starting_structure": "a calculated one from the Alexandria database"}, "ground_state": {"method": "r²SCAN", "program": "dft", "energy_above_hull_meV_per_atom": 16, "magnetic_order": "antiferromagnetic"}, "notes_on_the_results": {"notes": ["In the calculated order, spins are parallel out to 2.46 Å, and opposed in all of the Cr2–Cr3 pairs at 2.53 Å and in all of the Cr3–Cr3 pairs at 2.57 Å. An element's sites are numbered as they come in the structure. The real crystal's pattern can be another.", "Spin–orbit coupling is added to the collinear state by second variation. In r²SCAN the spin moments within atomic spheres are Cr1 ±0.89, Cr2 ±1.48, Cr3 ±1.01, C1 ±0.14, C2 ±0.04 μB.", "The easiest direction is c. Spins along a cost 0.0197 meV per magnetic atom more, and along b, the hardest, 0.0519. The barrier between the first two is K = 0.212 MJ/m³, to within about 0.071 from the k-points and how they are summed.", "In meV per magnetic atom, the energy along a less that along c is made of +0.0183 from spin–orbit coupling in second variation with smearing, −0.0004 from removing the smearing and +0.0018 from the dipolar fields between the atoms (without a sample's shape). Half the change in each element's spin–orbit energy is Cr +0.0184, C +0.0001. That splits what two elements cause together equally between them, and would add up to the first part if second order were exact.", "Orbital moments are means over a site's atoms, projected on orthogonalised (Löwdin) atomic orbitals, in second variation, and positive where parallel to the atom's spin.", "The dipolar part is summed over the spin density of the run without spin–orbit coupling. It leaves out each atom's field on itself, taking an atom to be all the points that lie nearest to it. With touching spheres as the atoms, it would be +0.0013 meV per magnetic atom, in place of +0.0018.", "In its projected form, r²SCAN sees the spin density only along the direction that is being tested, so a tilt of the spins away from that direction has no exchange field. Symmetry lets the spins cant when they lie along some of these directions. The projected form leaves out the energy of that canting, which can exceed the whole anisotropy, and reverse its sign.", "The finest k-mesh has 8,775 points. The directions' energies are summed on it by tetrahedra, which have no smearing but converge more slowly with the k-mesh. The density, the spin and orbital moments and the elements' shares have a Gaussian smearing of 0.1 eV. The PAW data and the cutoff, of 528 eV, are the defaults of the DFT code.", "The remaining notes are on the crystal's structure and ground state.", "The crystal lies 16 meV per atom above another structure of this formula, a measured one (COD 9009906) in space group Pnma too but with its atoms arranged differently."]}, "run_times": {"this_property": ["r²SCAN single point (20 atoms, 325 k-points, spin-polarised): 92 s on 8 vCPUs (Intel Xeon).", "NumPy and SciPy, dipolar sum over the spin density: 10 s on 8 vCPUs (Intel Xeon).", "r²SCAN single point with force-theorem magnetic anisotropy, continued from the converged state, 2 runs (20 atoms, 325 k-points, spin-polarised): 10 min (2,600-point k-mesh for the non-self-consistent bands) and 22 min (8,775-point k-mesh for the non-self-consistent bands) on 8 vCPUs (Intel Xeon).", "Together these used 4.5 vCPU-hours."]}}